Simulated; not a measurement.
{"formula": "TaNbAuC", "space_group": "R3m", "property": "optical response and colour of a metal", "method": {"name": "r²SCAN", "program": "dft", "known_error": "In our tests on 21 metals, its reflectance near 633 nm missed the measured one by 4 percentage points in the median, but by 19 to 28 in copper, TiN and AuAl₂, and in an earlier test by 38 in VN."}, "notes": ["The spectrum is that of independent particles, without local fields or spin–orbit coupling. The free electrons' damping isn't calculated, but taken as 0.1 eV. The transitions between bands are smeared by 0.1 eV, and their lifetimes, which would smooth peaks and dips, are left out.", "A reflectance is a flat surface's at normal incidence, and the colour is that of its mirror reflection in daylight. They and ε are means over polarisations. The film is free-standing and has that mean ε, and the sunlight is AM1.5G. The sphere is far smaller than the wavelength, and a value for a range is a mean over photon energy. The dip is the lowest clear local minimum from 390 to 750 nm, and its place is only rough.", "r²SCAN puts the filled d bands of Au too high, so any transitions from them begin too low, in a true metal by some tenths of an eV.", "The lowest plasmon is taken as the first energy at which ε₁ rises through zero with an ε₂ under 2, or under 5 if that zero is sharp. The strongest peak of energy loss can lie far higher. Over 8 eV ε₁ often grazes zero, so the plasmon can be many eV wide, and another zero could have counted. Its energy hasn't been tested against measurement."], "structure": {"cell": {"a": 3.139, "c": 20.864}, "sites": [["Ta", "3a", 0, 0, 0], ["Nb", "3a", 0, 0, 0.2178], ["Au", "3a", 0, 0, 0.4401], ["C", "3a", 0, 0, 0.6103]], "relaxed_in": "r²SCAN", "starting_structure": "a calculated one from the Alexandria database"}, "values": {"unscreened_plasma_energy_of_free_electrons_eV": 4.92, "least_unscreened_plasma_energy_over_polarisations_eV": 4.47, "polarisation_of_plasmon_and_onset": "across c", "lowest_plasmon_eV": 17.26, "interband_onset_eV": null, "reflectance_percent": {"450 nm": 47, "550 nm": 50, "633 nm": 51, "650 nm": 52}, "permittivity_at_633_nm": {"ε1": 1.8, "ε2": 19}, "dip_in_reflectance": {"wavelength_nm": 410, "reflectance_percent": 46}, "interband_ε2": {"0.5 eV": 16, "0.75 eV": 26, "1 eV": 25, "1.25 eV": 30, "1.5 eV": 32, "2 eV": 19, "3 eV": 15, "5 eV": 8.6}, "colour_CIELAB": {"L*": 76, "a*": 2, "b*": 3, "C*": 3}, "sunlight_absorbed_by_an_opaque_piece_percent": 45, "daylight_through_a_10_nm_film_percent": 25, "width_of_hyperbolic_range_eV": 0.0, "absorption_of_a_small_sphere_in_water_um2_per_um3": {"400 to 700 nm": 13, "700 to 1350 nm": 4.7}, "mean_interband_ε2_from_800_to_2500_nm": 27}, "ground_state": {"method": "r²SCAN", "program": "dft", "energy_above_hull_meV_per_atom": 44, "magnetic_order": "none"}, "notes_on_the_results": {"notes": ["The free electrons' plasma energy is 4.92 eV (5.1 across c and 4.5 along c). The plasmon is given for light polarised across c, where the crystal conducts best. That polarisation's ε₁ first rises through zero at 0.97 eV, but with an ε₂ of 26 that is too damped to count as a plasmon. The lowest zero that is sharp, or has little loss, is the plasmon at 17.26 eV.", "Up to 8 eV, the mean ε₂ of the transitions between bands has local peaks of 32 at 1.4 eV and 11 at 6.5 eV. For light polarised across c, the ε₂ of the transitions between bands is already over 1 at 0.3 eV, the lowest energy that is looked at, so no onset is given. A clear window, in which it stays under 1 just above the plasmon, is looked for only where the plasmon lies under 5 eV.", "At 633 nm, depending on the polarisation, it reflects 54% across c and 45% along c, a contrast of 9 points.", "Between 0.5 and 5 eV, a small sphere of it in water absorbs with its most prominent peak at 3.58 eV, where its cross-section for each volume is 34 μm² per μm³ and ε is 1.4 + 7.5i for the polarisation that absorbs most. By 5 eV that cross-section has risen further, to 50. The sphere's plasmon needs ε₁ near −3.5 and a small ε₂.", "From 3.83 eV to 5.10 eV, ε₁ is negative for one polarisation and positive for another, and that is the widest of several such stretches. But to count as hyperbolic it has to be larger in size than ε₂ in both, and no such range is 0.05 eV wide. Within that stretch it comes nearest at 4.72 eV, where ε is −2.1 + 9.9i across c and 5.4 + 9.1i along c."]}, "run_times": {"this_property": ["r²SCAN single point with independent-particle optics (4 atoms, 1,323 k-points, 55 bands, k·p interpolation between the k-points): 39 s on 4 vCPUs (AMD EPYC)."]}}